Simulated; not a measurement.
{"formula": "CsMnP", "space_group": "P4/nmm", "property": "effective masses", "method": {"name": "r²SCAN+rVV10 without spin–orbit coupling or phonons, as the bare bands' conductivity masses, averaged over each edge's carriers at 300 K", "program": "The DFT code and BoltzTraP2 26.3.1", "known_error": "We have no test on magnets, whose masses depend strongly on the functional."}, "notes": ["A carrier's mass is the harmonic mean over directions.", "The distance to the next band is the least at one k-point, among the states within 0.1 eV of the edge.", "Spin–orbit coupling splits a degenerate valence top, and can make the holes' density-of-states mass lighter.", "The moments are held in their order, which a real crystal may have lost at 300 K. Another order, even of nearly the same energy, can halve or double a heavy mass.", "Values are capped at 50 mₑ. A heavier mass is only rough, and the interpolation's noise can make it far too light.", "The magnetic cell is 4 times as large as the crystal's primitive cell. That folds the bands, so the next band can be the same one, brought from another wavevector.", "The remaining notes are on the crystal's structure and ground state.", "Without a U, the gap in r²SCAN+rVV10 of a compound with moments on an open d shell can be several times too narrow.", "r²SCAN+rVV10 can choose the wrong magnetic order, or give one to a crystal that really has none."], "caution": "Some of these results are doubtful; see the notes after them.", "values": {"electron_mass_mₑ": 0.62, "electron_masses_by_direction_mₑ": {"in the ab plane": 0.5, "along c": 1.2}, "electron_density_of_states_mass_mₑ": 0.63, "effective_density_of_conduction_states_at_300_K_per_cm3": 1.3e+19, "distance_to_the_next_conduction_band_of_its_spin_eV": 0.0, "hole_mass_mₑ": 0.9, "hole_masses_by_direction_mₑ": {"in the ab plane": 0.6, "along c": "over 50"}, "hole_density_of_states_mass_mₑ": 2.9, "effective_density_of_valence_states_at_300_K_per_cm3": 1.2e+20, "distance_to_the_next_valence_band_of_its_spin_eV": 0.0}, "structure": {"origin_choice": 2, "cell": {"a": 4.223, "c": 8.854}, "sites": [["Cs", "2c", 0.25, 0.25, 0.3483], ["Mn", "2a", 0.75, 0.25, 0], ["P", "2c", 0.25, 0.25, 0.8519]], "relaxed_in": "r²SCAN+rVV10", "starting_structure": "a calculated one from the Materials Project"}, "ground_state": {"method": "r²SCAN+rVV10", "program": "dft", "energy_above_hull_meV_per_atom": 0, "magnetic_order": "antiferromagnetic"}, "notes_on_the_results": {"notes": ["Holes: 0.60 mₑ in the ab plane and over 81 along c, with a harmonic mean of 0.90. Their density-of-states mass, with all bands and valleys, is 2.88 mₑ. Two bands of one spin meet at the edge, to within 5 meV.", "The gap of these bands, 0.89 eV, is well under HSE06's, 1.55, but HSE06 can overstate the gaps of such compounds, so either may be the nearer.", "The remaining notes are on the crystal's structure and ground state.", "The crystal's relaxation moved far from the starting structure."]}, "run_times": {"this_property": ["r²SCAN+rVV10 single point with band energies, 7 runs (24 atoms, 72 k-points, spin-polarised): from 12 s (bands at 1 k-point) to 2.0 min (bands at 320 k-points) on 16 vCPUs (AMD EPYC), summing to 7.4 min.", "BoltzTraP2, band interpolation and Boltzmann transport (24 atoms, 32 bands, 386 irreducible k-points): 16 s on 4 vCPUs (AMD EPYC).", "Together these used 2.0 vCPU-hours."]}}